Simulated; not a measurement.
{"formula": "Mg2GeO4", "space_group": "Fd-3m", "property": "Bader charges", "method": {"name": "r²SCAN, with Bader's analysis of the density", "program": "our DFT code", "known_error": "In our tests on over 100 crystals, our DFT code's and VASP's mean charges of an element differed by 0.01 e in the median, and by about 0.3 e at most, in perchlorates, where our DFT code's match a calculation with all the electrons."}, "notes": ["A Bader charge is not an oxidation state: in a salt it's usually smaller, and in an alloy it also counts how the atoms share the space.", "Our own script averages the atoms' charges, and gives any maximum of the density on a bond between two like atoms of a non-metal or metalloid to those atoms.", "The remaining notes are on the crystal's structure and ground state.", "The measured crystal that matches it was made under high pressure, and may be only metastable at normal pressure.", "The gap in r²SCAN is typically 20 to 30% too narrow, by our tests."], "caution": "The crystal's structure or ground state is in some doubt; see the notes after the results.", "values": {"mean_charges_e": {"Mg": 1.75, "Ge": 2.46, "O": -1.49}, "mean_basin_volumes_Å3": {"Mg": 4.4, "Ge": 7.7, "O": 13.4}}, "structure": {"origin_choice": 2, "cell": {"a": 8.248}, "sites": [["Mg", "16c", 0, 0, 0], ["Ge", "8b", 0.375, 0.375, 0.375], ["O", "32e", 0.2502, 0.2502, 0.2502]], "relaxed_in": "r²SCAN", "starting_structure": "a measured one from the Crystallography Open Database"}, "ground_state": {"method": "r²SCAN", "program": "our DFT code", "energy_above_hull_meV_per_atom": 0, "magnetic_order": "none"}, "notes_on_the_results": {"notes": ["The remaining notes are on the crystal's structure and ground state.", "Learned potentials relaxed some other structures of this formula and put them higher, and DFT didn't calculate them, so one may still be lower."]}, "run_times": {"this_property": ["Our DFT code, r²SCAN single point with Bader charges (14 atoms, 7×7×7 k-mesh): 4 s on 4 vCPUs (AMD EPYC)."]}}